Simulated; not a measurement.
{"material": "amorphous B₅₈Si₁₈Y₁₈Zn₆ oxide", "nominal_atomic_percent": {"B": 22.66, "O": 60.94, "Si": 7.03, "Y": 7.03, "Zn": 2.34}, "how_its_cells_were_made": "The learned potential PET-MAD-S 1.6 cooled 6 melts of about 101 atoms (starting temperature 2900 to 3500 K) at 81 to 96 K/ps, with its pressure corrected to DFT's, to 45% of their starting temperature, and then to 300 K in a few ps. VASP, in r²SCAN+rVV10 without spin, then relaxed each glass's atoms and volume at 0 K. Springs kept the hot anions from pairing. So fast a quench leaves more disorder than a real glass has, and the composition may really crystallise or unmix.", "cell": "Number 5 of 6. One cell's values scatter about the glass's.", "atoms_in_the_cell": {"B": 23, "O": 61, "Si": 7, "Y": 7, "Zn": 2}, "structure": {"method": "A learned potential's quench, last relaxed in r²SCAN+rVV10 by our DFT code.", "cubic_cell_side_angstrom": 10.678, "positions_angstrom": {"B": [[8.29, 6.39, 4.46], [3.62, 5.13, 3.75], [2.91, 6.52, 7.94], [3.74, 6.95, 0.96], [0.89, 0.04, 0.51], [4.24, 9.21, 4.31], [1.18, 4.63, 4.42], [7.18, 2.57, 0.06], [7.11, 10.13, 1.64], [10.29, 2.0, 0.56], [2.74, 3.38, 10.64], [5.88, 0.99, 9.43], [6.34, 3.27, 4.36], [4.66, 5.02, 8.91], [2.37, 2.85, 5.79], [3.17, 8.47, 6.51], [3.15, 4.48, 1.48], [7.86, 6.4, 6.98], [7.24, 8.65, 10.29], [7.45, 4.07, 1.99], [6.05, 5.52, 3.82], [0.78, 9.41, 2.52], [10.52, 8.05, 8.66]], "O": [[6.12, 1.97, 4.07], [8.51, 6.23, 5.78], [7.54, 3.46, 9.78], [6.98, 6.46, 4.0], [8.38, 10.23, 1.94], [1.86, 3.46, 6.97], [9.61, 8.26, 7.67], [10.58, 4.44, 8.21], [0.39, 5.01, 5.53], [4.67, 0.44, 9.77], [3.86, 1.11, 2.72], [9.32, 6.47, 3.58], [2.12, 0.49, 0.82], [8.97, 1.99, 7.38], [6.36, 4.24, 3.25], [0.82, 10.51, 3.27], [10.39, 1.9, 1.89], [6.01, 1.45, 8.15], [2.34, 2.83, 9.52], [3.93, 3.99, 0.32], [2.45, 5.6, 4.34], [1.97, 3.6, 1.13], [3.53, 7.69, 7.57], [0.46, 9.51, 1.08], [1.79, 3.26, 4.6], [3.82, 8.85, 3.08], [10.42, 7.04, 9.54], [2.0, 0.62, 8.29], [4.75, 5.79, 4.13], [3.84, 8.3, 5.32], [6.5, 3.79, 5.55], [1.72, 6.22, 7.35], [0.89, 8.95, 8.78], [3.63, 4.18, 2.78], [6.57, 9.32, 0.61], [10.05, 3.06, 10.45], [5.08, 6.77, 1.2], [10.16, 5.81, 1.14], [7.37, 7.29, 10.42], [3.31, 1.94, 5.88], [6.01, 10.67, 2.31], [9.21, 1.07, 4.88], [7.94, 5.44, 7.92], [8.7, 4.11, 2.62], [10.62, 0.14, 7.0], [8.08, 10.17, 6.74], [10.66, 0.82, 10.46], [7.19, 7.62, 7.18], [7.14, 2.84, 1.4], [1.01, 8.09, 2.82], [3.2, 8.09, 0.48], [0.54, 4.63, 3.18], [4.88, 3.93, 8.16], [5.67, 5.62, 9.61], [7.68, 9.31, 9.19], [7.24, 5.24, 1.14], [3.43, 5.7, 8.88], [2.82, 5.95, 1.31], [6.79, 1.27, 10.43], [2.14, 9.34, 6.49], [4.95, 10.32, 4.66]], "Si": [[6.27, 6.18, 0.29], [0.9, 4.85, 7.04], [5.22, 0.79, 3.51], [1.24, 10.08, 7.63], [8.1, 8.86, 7.67], [9.16, 0.69, 6.4], [9.84, 5.25, 2.62]], "Y": [[4.12, 10.14, 1.0], [0.3, 2.21, 8.57], [7.11, 3.32, 7.59], [1.8, 1.91, 2.74], [1.0, 7.32, 0.65], [9.15, 5.08, 9.88], [3.8, 1.92, 8.06]], "Zn": [[2.5, 7.51, 3.83], [9.39, 0.63, 3.1]]}}, "density": {"method": "The volume that VASP's r²SCAN+rVV10 gave after the learned potential's quench.", "known_error": "It was 4% from the measured density (root mean square) in 45 oxide glasses and dense films.", "g_per_cm3": 2.97}, "thermal_conductivity": {"method": "Calculated by the harmonic theory of Allen and Feldman, in r²SCAN+rVV10 without spin, by our plane-wave PAW DFT code. That relaxed the cell's atoms again at its volume, to 0.003 eV/Å, and found its force constants by perturbation theory, at 500 eV and Γ. They were interpolated to 4×4×4 wavevectors, with the long-ranged forces of the Born charges. A mode's diffusivity sums its couplings to the others by the heat flux, and we gave that sum's delta function a Gaussian's standard deviation of 1.6 meV, which is four spacings of the lower half of the modes. The modes have Bose–Einstein statistics, and the structure is frozen at every temperature. Anharmonicity, the long free paths of sound waves, any electrons' heat and a film's interfaces are left out.", "known_error": "It usually reads low, and it failed its check on films. For about 55 bulk oxide glasses at room temperature, it gave a median 0.8 of the measured value, and 0.65 to 1.1 for eight in ten. About a quarter of those were measured as diffusivities, which we multiplied by our own heat capacities. For 19 oxide and nitride films the median was 0.8 too, but that range was 0.5 to 1.6, and it predicted the changes between one laboratory's films no better than assuming none. In–Zn and In–Ga–Zn oxides read 0.45 to 0.75, and no oxide of Hf or Zr could be checked. Other temperatures are nearly unchecked, and the cold values can be much lower still, as Si₃N₄'s was at 100 K.", "cautions": ["Some of these results are doubtful; see the notes after them."], "at_300_k_w_per_m_k": 0.598, "along_x_y_and_z_at_300_k_w_per_m_k": [0.642, 0.544, 0.609], "by_temperature_w_per_m_k": {"100 K": 0.334, "150 K": 0.437, "200 K": 0.507, "250 K": 0.558, "300 K": 0.598, "400 K": 0.657, "500 K": 0.698, "600 K": 0.727}, "notes_on_the_results": {"cautions": ["In this cell, some interpolated modes away from Γ are imaginary, and are left out."]}}, "dielectric_response": {"method": "Perturbation theory in r²SCAN+rVV10 by our DFT code, on a shifted 2×2×2 mesh, with the ions' part from the harmonic modes at Γ. One soft mode can dominate that part in a cell.", "known_error": "These weren't themselves checked against measurements. In 356 oxide cells both constants were a median 2% above those of a method in VASP, whose static constant erred by about 25% against measured oxides. That one was 1.6 to 1.8 times too high for five of nine films with much La or Zr, and only 0.4 to 0.6 of the four highest measured constants, those of Nb₂O₅, SrTa₂O₆, LaLuO₃ and a bismuth borate.", "electronic_dielectric_constant": 2.62, "static_dielectric_constant": 6.43, "mean_born_charges_e": {"B": 2.24, "O": -1.71, "Si": 3.32, "Y": 3.62, "Zn": 2.08}}, "run_times": ["r²SCAN+rVV10 relaxation, perturbation theory with a field and Allen–Feldman sums in our DFT code (100 atoms): 466 s on 16 vCPUs (AMD EPYC)."]}